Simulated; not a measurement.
{"formula": "SnSeS", "space_group": "P3m1", "property": "point defect", "of": {"defect": "Se on S's site"}, "method": {"name": "r²SCAN+rVV10 supercell at one k-point, searched from several starting structures in PBEsol, corrected for its size, and set against HSE06's band edges", "program": "VASP 6.6.1, with our DFT code for the band edges and the permittivity, and pydefect 0.10.1 for the correction", "known_error": "This sort of defect wasn't checked systematically, but donors' levels deeper than 0.1 eV were 0.4 eV from measured ones on average, and anion vacancies' 0.6 eV, and localised holes were up to 0.8 eV too deep; formation energies were 0.5 eV off for Schottky and Frenkel pairs, nearly all in halides, and a like calculation of neutral oxygen vacancies was 0.8 eV off."}, "notes": ["Charges from +2 to −2 were calculated, in a supercell of 54 atoms whose images lie 11.2 Å apart. There, at one mean-value k-point, away from Γ, VASP relaxed 16 defect structures with PBEsol, and then, with r²SCAN+rVV10, the best at each charge that the defect held. A relaxation stops, often at its first step in the second functional, once it is predicted to gain under 4 meV more in the first or 8 meV in the second, and that gain is counted. One that runs out of steps may have up to 50 meV left. The size correction (after Kumagai and Oba) uses a static permittivity of 6.7 to 19.0 by axis.", "The remaining notes are on the crystal's structure and ground state.", "The gap in r²SCAN+rVV10 is typically 20 to 30% too narrow, by our tests.", "With spin–orbit coupling a gap in r²SCAN+rVV10 is usually too narrow, so it needn't be nearer the real one than the gap without."], "caution": "Some of these results are doubtful; see the notes after them.", "structure": {"cell": {"a": 3.744, "c": 6.097}, "sites": [["Sn", "1a", 0, 0, 0], ["Se", "1b", "1/3", "2/3", 0.2611], ["S", "1c", "2/3", "1/3", 0.7624]], "relaxed_in": "r²SCAN+rVV10", "starting_structure": "a calculated one from the Materials Project"}, "values": {"host_band_gap_eV": 1.62, "stable_charges": [1, 0], "transition_levels": [{"charges": "+1/0", "above_valence_band_eV": 0.09, "below_conduction_band_eV": 1.53}], "formation_energy_with_fermi_level_at_valence_band_top_eV": {"+2": 0.24, "+1": -0.08, "0": 0.01}, "formation_energy_with_fermi_level_in_mid_gap_eV": 0.01, "growth_for_these_energies": {"favours_the_defect": "most", "chemical_potentials_from_elements_at_0_K_eV": {"Se": 0.0, "S": -0.12}, "in_equilibrium_with": ["the phases into which the crystal would decompose, in its place", "solid SnS₂ from the Materials Project", "solid SnSe₂ from the Materials Project"]}, "unpaired_electrons": {"+1": 1, "0": 0}}, "ground_state": {"method": "r²SCAN+rVV10", "program": "our DFT code", "energy_above_hull_meV_per_atom": 14, "magnetic_order": "none"}, "notes_on_the_results": {"notes": ["Aligned by the mean electrostatic potential, HSE06's valence-band top lies 0.24 eV below r²SCAN+rVV10's, and its conduction-band bottom 0.18 eV above r²SCAN+rVV10's, whose gap is 1.20 eV with the supercell's settings. These values leave out spin–orbit coupling, which narrows the ground state's gap by 0.12 eV. Unless it is said below, a deep level stays put while those edges move, so its depth changes by that edge's shift.", "At the level (+1/0) the hole is localised on and around one Se (one with 3 Sn neighbours), though it is at the point of spreading. Its energy is taken from the orbital that it empties, in the distorted cell with that orbital filled, since r²SCAN would spread it out, and moves with the valence-band top from r²SCAN to HSE06. In our tests holes that spread this far over their neighbours came out 0.2 to 0.3 eV too deep in a cell of the usual size.", "At a charge of 0, it has 3 Sn at 2.71 Å, where S had 3 Sn at 2.60 Å. At a charge of +1 the defect has the localised hole. 29% of its orbital is on one Se, with 39% in all on four more Se nearby. The first Se's 3 bonds to Sn, of 2.69 Å, change by between −0.02 and +0.32 Å. The Se moves 0.20 Å relative to those neighbours.", "At a charge of +2 it or the atoms near it can rearrange, but the best such structure that was found misses being stable by 0.31 eV where it comes nearest: it has 1 S at 2.27 Å and 1 Sn at 2.77 Å, where S had 3 Sn at 2.60 Å (of which 2 Sn are now 2.81 to 3.69 Å away), and lies 0.8 Å off the site, and one S atom has moved 0.8 Å towards the defect's site.", "These energies put the crystal 14 meV per atom above its competing phases of other formulas, which is within the functional's error, so it is taken as level with them, which narrows the chemical potentials' range or fixes them.", "These further numbers aren't settled. The distortion that traps the hole costs 0.37 eV, so that its light would peak at 1.17 eV.", "With the Fermi level less than 0.08 eV above the valence-band top its energy is below zero, so it would form until it had pushed the Fermi level back.", "At a charge of +1 the hole is no deeper than so loose a carrier can come out too deep, so it may not be localised at all. The level (+1/0) lies so near the valence-band top that the charge +1 may not be stable. An electron that might trap itself beside it wasn't sought. Only the nearest neighbours are listed, so longer bonds may be left out.", "The remaining notes are on the crystal's structure and ground state.", "Another structure of this formula, one from OQMD in space group Pmn2_1, lies 9 meV per atom below the crystal."]}, "run_times": {"this_property": ["Our DFT code, r²SCAN single point, 2 runs (3 atoms): 6 s (144 k-points) and 11 s (600 k-points) on 4 vCPUs (AMD EPYC).", "Our DFT code, r²SCAN single point with band energies, 3 runs (3 atoms, 144 k-points): from 6 s (bands at 35 k-points) to 8 s (bands at 127 k-points) on 4 vCPUs (AMD EPYC), summing to 20 s.", "Our DFT code, HSE06 single point with band energies (3 atoms, 243 k-points, bands at 5 k-points): 41 s on 16 vCPUs (Intel Xeon).", "Our DFT code, r²SCAN single point with band energies (3 atoms, 288 k-points, bands at 4 k-points): 4 s on 4 vCPUs (Intel Xeon).", "Our DFT code, r²SCAN DFPT Γ-point phonons, permittivity and Born charges with their ground state (3 atoms, 243 k-points, further k-points of its own for the field's response): 44 s on 4 vCPUs (Intel Xeon).", "pydefect, finite-size charge corrections, 17 runs: 1 to 3 s each on 4 vCPUs (AMD EPYC), summing to 40 s.", "Its runs, timed or not, include those on the perfect crystal, and any on an element, but not those behind its hull of competing phases."]}}